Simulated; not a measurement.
{"formula": "BaLaAuSeS2", "space_group": "Cmcm", "property": "point defect", "of": {"defect": "N on Se's site"}, "method": {"name": "r²SCAN+rVV10 supercell at one k-point, searched from several starting structures in PBEsol, corrected for its size, and set against HSE06's band edges", "program": "VASP 6.6.1, with our DFT code for the band edges and the permittivity, and pydefect 0.10.1 for the correction", "known_error": "Twenty-four acceptors' levels were 0.26 eV from measured ones on average, and mostly too deep, and localised holes were up to 0.8 eV too deep; formation energies were 0.5 eV off for Schottky and Frenkel pairs, nearly all in halides, and a like calculation of neutral oxygen vacancies was 0.8 eV off."}, "notes": ["Charges from +1 to −1 were calculated, in a supercell of 60 atoms whose images lie 10.9 Å apart. There, at one mean-value k-point, away from Γ, VASP relaxed ten defect structures with PBEsol, and then, with r²SCAN+rVV10, the best at each charge that the defect held. A relaxation stops, often at its first step in the second functional, once it is predicted to gain under 4 meV more in the first or 8 meV in the second, and that gain is counted. One that runs out of steps may have up to 50 meV left. The size correction (after Kumagai and Oba) uses a static permittivity of 12.2 to 19.1 by axis.", "N₂ is taken as no richer than at 1000 K and 1 bar, and all else is at 0 K.", "The remaining notes are on the crystal's structure and ground state.", "The gap in r²SCAN+rVV10 is typically 20 to 30% too narrow, by our tests."], "caution": "Some of these results are doubtful; see the notes after them.", "values": {"host_band_gap_eV": 2.43, "stable_charges": [1, 0, -1], "transition_levels": [{"charges": "+1/0", "above_valence_band_eV": null, "below_conduction_band_eV": null}, {"charges": "0/-1", "above_valence_band_eV": 0.65, "below_conduction_band_eV": 1.78, "kind": "hole localised at the defect"}], "formation_energy_with_fermi_level_at_valence_band_top_eV": {"+1": 4.12, "0": 4.14, "-1": 4.79}, "formation_energy_with_fermi_level_in_mid_gap_eV": 3.58, "growth_for_these_energies": {"favours_the_defect": "most", "chemical_potentials_from_elements_at_0_K_eV": {"N": -1.03, "Se": -0.22}, "in_equilibrium_with": ["the phases into which the crystal would decompose, in its place", "N₂ gas at 1000 K and 1 bar", "solid BaSe from the Materials Project", "solid LaS₂ from the Materials Project", "solid BaLa₂S₄ from the Materials Project"]}, "unpaired_electrons": {"+1": 0, "0": 1, "-1": 0}}, "structure": {"cell": {"a": 4.231, "b": 13.939, "c": 10.941}, "sites": [["Ba", "4c", 0, 0.2414, 0.25], ["La", "4a", 0, 0, 0], ["Au", "4c", 0, 0.5334, 0.25], ["Se", "4c", 0, 0.9139, 0.25], ["S", "8f", 0, 0.3636, 0.5637]], "relaxed_in": "r²SCAN+rVV10", "starting_structure": "a calculated one from the Open Quantum Materials Database"}, "ground_state": {"method": "r²SCAN+rVV10", "program": "our DFT code", "energy_above_hull_meV_per_atom": 44, "magnetic_order": "none"}, "notes_on_the_results": {"notes": ["Aligned by the mean electrostatic potential, HSE06's valence-band top lies 0.32 eV below r²SCAN+rVV10's, and its conduction-band bottom 0.16 eV above r²SCAN+rVV10's, whose gap is 1.95 eV with the supercell's settings. These values leave out spin–orbit coupling, which narrows the ground state's gap by 0.02 eV. Unless it is said below, a deep level stays put while those edges move, so its depth changes by that edge's shift.", "The level (+1/0) isn't settled, since if the localised hole comes out too deep, it comes out too near the valence band. The crossing (+1/−1) doesn't depend on that, and lies 0.34 eV above the valence-band top. At the level (0/−1) the hole is localised on and around one N (one with 2 Au, 2 Ba and 2 La neighbours). Its energy is taken from the orbital that it empties, in the distorted cell with that orbital filled, since r²SCAN would spread it out, and moves with the valence-band top from r²SCAN to HSE06. In our tests holes that spread this far over their neighbours came out 0.2 to 0.3 eV too deep in a cell of the usual size.", "At a charge of −1, it has 2 Au at 2.29 Å, 2 La at 2.63 Å and 2 Ba at 2.92 Å, where Se had 2 Au at 2.69 Å, 2 La at 2.99 Å and 2 Ba at 3.20 Å. At a charge of +1, it has 2 Au at 2.08 Å, 2 La at 2.93 Å and 2 Ba at 2.98 Å, where Se had 2 Au at 2.69 Å, 2 La at 2.99 Å and 2 Ba at 3.20 Å. At a charge of 0 the defect has the localised hole. 34% of its orbital is on one N, with 36% in all on two Au nearby. The N's 2 bonds to Au, of 2.29 Å, shorten by 0.18 Å, its 2 bonds to La, of 2.63 Å, lengthen by between 0.22 and 0.29 Å, and its 2 bonds to Ba, of 2.92 Å, lengthen by 0.04 Å. Of the atoms that hold it, two Au close from 3.68 to 3.15 Å.", "These energies put the crystal 44 meV per atom above its competing phases of other formulas, so it is taken as level with them, which narrows the chemical potentials' range or fixes them.", "The following capture's numbers are only for information, and aren't settled, since the carrier is loosely trapped, and in GaN such a one's emission came out 0.8 eV too low. At a charge of 0 the defect can capture an electron from the conduction-band bottom, which frees 1.78 eV. The atoms then move, by 7.4 amu^½ Å in mass-weighted distance, and give 0.53 eV to phonons, so the emission peaks at 1.25 eV. Of that relaxation, 0.17 eV is the correction for the cell's size, mostly for the ions' polarisation beyond it. The motion and its forces are only those within the cell. By the forces that set off that motion, the phonons' mean energy is 28 meV, and so the Huang–Rhys factor is 19. That makes the band 0.29 eV wide at half its height in the cold, and 0.41 eV at 300 K. The two states' parabolas cross 0.73 eV up, which is the classical barrier to capture without light. Any error in HSE06's gap passes into these energies.", "Much of the conduction-band bottom lies on La, whose 4f levels r²SCAN+rVV10 misplaces, so the defect's levels are less sure than usual.", "These numbers aren't settled, and are only for information. Counted from the valence-band top, the runs put the level (+1/0) at 0.03 eV.", "Only the nearest neighbours are listed, so longer bonds may be left out. HSE06 often makes so wide a gap too narrow, by a few tenths of an eV or, in the widest, by over 2 eV, so levels may lie further from one edge or both than is given, and one just inside the true gap may be missed. The edges' error also passes into the formation energies of charged states, and of those with a shallow or localised carrier."]}, "run_times": {"this_property": ["Our DFT code, r²SCAN single point, 2 runs (12 atoms): 14 s (48 k-points) and 22 s (144 k-points) on 4 vCPUs (AMD EPYC).", "Our DFT code, r²SCAN single point with band energies (12 atoms, 48 k-points, bands at 52 k-points): 9 s on 16 vCPUs (AMD EPYC).", "Our DFT code, r²SCAN single point with band energies, 2 runs (12 atoms, 48 k-points, bands at 8 k-points): 10 to 19 s each on 4 vCPUs (AMD EPYC).", "Our DFT code, HSE06 single point with band energies (12 atoms, 48 k-points, bands at 2 k-points): 3.4 min on 16 vCPUs (AMD EPYC).", "Our DFT code, r²SCAN single point with band energies (12 atoms, 81 k-points, bands at 4 k-points): 12 s on 4 vCPUs (AMD EPYC).", "Our DFT code, r²SCAN DFPT Γ-point phonons, permittivity and Born charges with their ground state (12 atoms, 81 k-points, further k-points of its own for the field's response): 57 s on 16 vCPUs (AMD EPYC).", "pydefect, finite-size charge corrections, 14 runs: 2 to 3 s each on 4 vCPUs, summing to 38 s.", "Its runs, timed or not, include those on the perfect crystal, and any on an element, but not those behind its hull of competing phases."]}}